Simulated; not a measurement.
{"formula": "AgMgGaSe3", "space_group": "Cm", "property": "refractive index and optical absorption", "method": {"name": "r²SCAN+rVV10 by independent particles, moved to HSE06's gap, without excitons, local fields, phonons or spin–orbit coupling", "program": "dft", "known_error": "In our tests on 54 crystals with direct gaps over 1.2 eV, it missed the refractive index measured below the gap by 3% on average, while Abbe numbers were about a quarter too high, and absorption near the edge was often only half the measured."}, "notes": ["The onsets share the error of HSE06's gap. In our tests on 80 compounds of Cu or Ag, HSE06 missed the measured gap by 0.35 eV on average, and was usually too narrow.", "The remaining notes are on the crystal's structure and ground state.", "r²SCAN+rVV10 puts Cu's and Ag's filled d levels too high, so such a compound's gap is typically 0.6 to 1.1 eV too narrow, and can close."], "structure": {"cell": {"a": 13.703, "b": 4.054, "c": 6.005, "beta": 115.62}, "sites": [["Ag", "2a", 0, 0, 0], ["Mg", "2a", 0.3277, 0, 0.3174], ["Ga", "2a", 0.6592, 0, 0.6696], ["Se", "2a", 0.1669, 0, 0.4378], ["Se", "2a", 0.4983, 0, 0.7187], ["Se", "2a", 0.8185, 0, 0.0542]], "relaxed_in": "r²SCAN+rVV10", "starting_structure": "a calculated one, made by putting other elements into a structure from the Materials Project or the Crystallography Open Database and relaxing it with the learned potential PET-OMat"}, "values": {"refractive_index_at_long_wavelengths": 2.47, "electronic_permittivity": 6.08, "refractive_index_at_589_nm": 2.64, "refractive_index_at_589_nm_by_polarisation": {"along b": 2.38, "at 48° from a": 2.72, "at 23° from c": 2.82}, "birefringence_at_long_wavelengths": 0.032, "birefringence_at_589_nm": 0.445, "abbe_number": null, "onset_of_direct_absorption_at_1_per_μm_eV": 1.49, "onset_above_band_gap_eV": 0.19, "onset_of_direct_absorption_at_10_per_μm_eV": 3.18, "direct_absorption_at_589_nm_per_μm": 4.0, "efficiency_of_an_ideal_solar_cell_0.5_μm_thick_by_direct_absorption_percent": 26.1}, "ground_state": {"method": "r²SCAN+rVV10", "program": "dft", "energy_above_hull_meV_per_atom": 37, "magnetic_order": "none"}, "notes_on_the_results": {"notes": ["Every transition is moved up by 0.56 eV, which makes the least direct gap 1.36 eV, as in HSE06. The band gap in HSE06 is 1.30 eV, and without phonons nothing is absorbed between the two.", "The transition across r²SCAN+rVV10's least direct gap, at Γ, is allowed: its Kane energy 2|p|²/m is 1.4 eV, as a mean over polarisations.", "Some polarisation reaches 1 per μm at 1.38 eV, and at 2.08 eV all of them do, a spread of 0.71 eV.", "Up to 8 eV, the mean ε₂, smoothed, has peaks of 8.2 at 5.6 eV and 8.6 at 7.3 eV.", "Light of 589 nm lies above the direct gap, so the index there is the real part of a complex one, which we haven't tested and which can change fast with the wavelength. The mean index doesn't rise from 656 nm to 486, where it is 2.66 and 2.66, so it has no Abbe number.", "Sunlight (AM1.5G) offers 35.9 mA/cm² above the band gap of 1.30 eV, of which a film 500 nm thick on a mirror, with no reflection at its front, absorbs 28.5. With only the radiative loss of a perfect absorber with that gap, a film's efficiency would be 26.1%."]}, "run_times": {"this_property": ["HSE06 single point with band energies (6 atoms, 135 k-points, bands at 1 k-point): 89 s on 16 vCPUs (Intel Xeon).", "r²SCAN+rVV10 single point with independent-particle optics, 2 runs (6 atoms, 192 k-points): 31 s (1 k-point for the optics, 10 empty bands) and 7.3 min (28 empty bands) on 4 vCPUs (AMD EPYC).", "Together these used 55 vCPU-minutes."]}}